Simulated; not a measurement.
{"formula": "Zn2SiTe4", "space_group": "I-42m", "property": "infrared spectrum", "method": {"name": "r²SCAN+rVV10, from the harmonic vibrations at Γ and the Born charges, with the response to a field in r²SCAN", "program": "dft", "known_error": "In our tests of r²SCAN on 200 measured infrared and Raman lines of 41 crystals, half of the frequencies were within 1.6% and nine in ten within 7%, soft ones worst, but no intensity was compared with a measurement."}, "notes": ["By symmetry, the optical modes are 2A1 + 2B1, seen in Raman spectra alone; 3B2 + 5E, seen in both Raman and infrared spectra; and A2, seen in neither.", "Only a few kinds of bond are examined in naming a mode's motion, so it may also stretch others.", "The lines are at their harmonic, transverse frequencies. Stability away from Γ wasn't calculated. Intensities are areas, averaged over directions and for a mole of the formula as it's written. A relative one has the largest as 100, and is null where symmetry forbids the line. Brackets give the direction of the field that is absorbed. Only the main shares of the kinetic energy are given.", "The values leave out spin–orbit coupling.", "The remaining notes are on the crystal's structure and ground state.", "The gap in r²SCAN+rVV10 is typically 20 to 30% too narrow, by our tests.", "With spin–orbit coupling a gap in r²SCAN+rVV10 is usually too narrow, so it needn't be nearer the real one than the gap without."], "values": {"infrared_active_lines": 8, "strongest_line_cm-1": 356, "its_intensity_km_per_mol": 437, "total_intensity_km_per_mol": 1225, "highest_polar_longitudinal_frequency_cm-1": 366, "lines": [{"frequency_cm-1": 60, "symmetry": "E (⊥ c)", "relative_intensity": 3, "raman_active": true, "kinetic_energy": "Te 77%, Zn 22%"}, {"frequency_cm-1": 75, "symmetry": "B1", "relative_intensity": null, "raman_active": true, "kinetic_energy": "Zn 56%, Te 44%"}, {"frequency_cm-1": 82, "symmetry": "E (⊥ c)", "relative_intensity": 2, "raman_active": true, "kinetic_energy": "Te 67%, Zn 27%"}, {"frequency_cm-1": 107, "symmetry": "A1", "relative_intensity": null, "raman_active": true, "kinetic_energy": "Te 100%"}, {"frequency_cm-1": 110, "symmetry": "B2 (∥ c)", "relative_intensity": 1, "raman_active": true, "kinetic_energy": "Te 93%"}, {"frequency_cm-1": 130, "symmetry": "A2", "relative_intensity": null, "raman_active": false, "kinetic_energy": "Te 100%"}, {"frequency_cm-1": 152, "symmetry": "A1", "relative_intensity": null, "raman_active": true, "kinetic_energy": "Te 100%"}, {"frequency_cm-1": 168, "symmetry": "E (⊥ c)", "relative_intensity": 2, "raman_active": true, "kinetic_energy": "Zn 73%, Te 27%", "motion": "stretches Zn–Te"}, {"frequency_cm-1": 179, "symmetry": "B2 (∥ c)", "relative_intensity": 42, "raman_active": true, "kinetic_energy": "Zn 79%, Te 21%", "motion": "stretches Zn–Te"}, {"frequency_cm-1": 180, "symmetry": "E (⊥ c)", "relative_intensity": 76, "raman_active": true, "kinetic_energy": "Zn 57%, Te 43%", "motion": "stretches Zn–Te"}, {"frequency_cm-1": 188, "symmetry": "B1", "relative_intensity": null, "raman_active": true, "kinetic_energy": "Te 56%, Zn 44%", "motion": "stretches Zn–Te"}, {"frequency_cm-1": 319, "symmetry": "B2 (∥ c)", "relative_intensity": 54, "raman_active": true, "kinetic_energy": "Si 89%", "motion": "stretches Si–Te"}, {"frequency_cm-1": 356, "symmetry": "E (⊥ c)", "relative_intensity": 100, "raman_active": true, "kinetic_energy": "Si 89%", "motion": "stretches Si–Te"}]}, "structure": {"cell": {"a": 6.09, "c": 11.241}, "sites": [["Zn", "4d", 0, 0.5, 0.25], ["Si", "2a", 0, 0, 0], ["Te", "8i", 0.2474, 0.2474, 0.3856]], "relaxed_in": "r²SCAN+rVV10", "starting_structure": "a calculated one, made by putting other elements into a structure from the Materials Project or the Crystallography Open Database and relaxing it with the learned potential PET-OMat"}, "ground_state": {"method": "r²SCAN+rVV10", "program": "dft", "energy_above_hull_meV_per_atom": 13, "magnetic_order": "none"}, "notes_on_the_results": {"notes": ["The Born charges, as means over directions and each element's atoms, are 2.02 for Zn, 2.38 for Si and −1.60 for Te. A line's dipole needn't follow from the mean Born charges, since their principal values run from −2.03 to −0.93 for Te."]}, "run_times": {"this_property": ["r²SCAN+rVV10 finite-difference Γ-point phonons with their ground state (7 atoms, 75 k-points): 2.4 min on 4 vCPUs (Intel Xeon Platinum 8175M).", "r²SCAN DFPT permittivity and Born charges with their ground state (7 atoms, 75 k-points, further k-points of its own for the field's response): 59 s on 4 vCPUs (Intel Xeon 6975P-C).", "Together these used 13 vCPU-minutes."]}}